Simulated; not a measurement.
{"formula": "SrLa2Pd9", "space_group": "R-3m", "property": "relaxed structure and formation energy", "method": {"name": "r²SCAN", "program": "dft", "known_error": "On alloys and other crystals with few anions or none in our tests, it missed measured formation enthalpies by 0.05 eV per atom and volumes by 1.5% on average. Its competing phases and elements may have used any of our builds. Put on one zero, their energies agreed within 0.13 meV per atom in nine of ten, but about one magnetic run in fifty ended in another state."}, "notes": ["A learned potential took the relaxation's first steps, and DFT finished it. No distortion of lower symmetry was looked for, except any that an order of spins or orbitals brings, so the crystal may be unstable against one.", "The hull is built from a list of measured and predicted phases of these elements, in the same method. Most of those were relaxed by a learned potential and then loosely by DFT, which in a few left the potential's cell as it was.", "In our tests the cohesive energies of 22 transition metals missed by 0.4 eV per atom on average, and a compound carries its elements' errors in proportion.", "The states at the Fermi level are averaged over about 0.1 eV.", "A label such as Pd1 counts that element's sites, in the structure's order.", "Our list of phases has no other structure of this formula, so none was compared."], "structure": {"cell": {"a": 5.444, "c": 27.042}, "sites": [["Sr", "3a", 0, 0, 0], ["La", "6c", 0, 0, 0.1369], ["Pd", "3b", 0, 0, 0.5], ["Pd", "6c", 0, 0, 0.3329], ["Pd", "18h", 0.1654, 0.8346, 0.249]], "relaxed_in": "r²SCAN", "before_relaxation": {"source": "a calculated one from the Alexandria database", "space_group": "R-3m", "cell": {"a": 5.485, "c": 27.3}, "sites": [["Sr", "3a", 0, 0, 0], ["La", "6c", 0, 0, 0.1372], ["Pd", "3b", 0, 0, 0.5], ["Pd", "6c", 0, 0, 0.333], ["Pd", "18h", 0.1653, 0.8347, 0.2487]]}}, "values": {"formation_energy_eV_per_atom": -0.695, "energy_above_hull_meV_per_atom": 32, "cohesive_energy_eV_per_atom": 4.57, "band_gap_eV": 0.0, "states_at_fermi_level_per_eV_per_atom": 0.4, "unenhanced_sommerfeld_coefficient_mJ_per_K2_per_mol_of_atoms": 0.94, "density_g_per_cm3": 9.5, "volume_Å3_per_atom": 19.28, "magnetic_order": "none", "dimensions_of_bonding": 3, "is_polar": false, "nearest_neighbours_Å": {"Pd–Pd": 2.7, "La–Pd": 3.07, "Sr–Pd": 3.14}, "neighbours": {"Sr": "18 Pd (6 at 3.14 and 12 at 3.55 Å) and 2 La at 3.70 Å", "La": "12 Pd (6 at 3.07, 3 at 3.24 and 3 at 3.41 Å), 3 La at 3.53 Å and 1 Sr at 3.70 Å", "Pd1": "6 Pd at 2.73 Å and 6 La at 3.24 Å [icosahedron]", "Pd2": "9 Pd (3 at 2.75, 3 at 2.79 and 3 at 3.14 Å) and 3 Sr at 3.14 Å", "Pd3": "7 Pd at 2.70 to 2.79 Å, 3 La (2 at 3.07 and 1 at 3.41 Å) and 2 Sr at 3.55 Å [icosahedron]"}, "lowest_mixture_of_other_formulas": [{"formula": "LaPd3", "space_group": "Pm-3m", "share_of_atoms": 0.667, "formation_energy_eV_per_atom": -0.82, "structure_is_from": "the Materials Project"}, {"formula": "SrPd3", "space_group": "R-3m", "share_of_atoms": 0.333, "formation_energy_eV_per_atom": -0.54, "structure_is_from": "Alexandria"}], "energy_above_that_mixture_meV_per_atom": 32}, "notes_on_the_results": {"notes": ["The formation energy is relative to fcc Sr (ferromagnetic in r²SCAN, unlike the real metal; the moments lower that metal by about 8 meV per Sr atom), double hcp La and fcc Pd (ferromagnetic in r²SCAN, unlike the real metal; the moments lower that metal by about 10 meV per Pd atom).", "No lower state came from starting with parallel spins."]}, "run_times": {"relaxation_and_ground_state": ["The learned potential PET-MAD, first guess at the structure, which DFT may not use (12 atoms): 13 s on 4 vCPUs (AMD EPYC).", "r²SCAN single point, 5 runs (12 atoms): from 15 s (49 k-points, spin-polarised) to 37 s (500 k-points) on 4 vCPUs (Intel Xeon), summing to 2.1 min.", "r²SCAN relaxation, 2 runs (12 atoms): 11 s (196 k-points, 5 steps) and 17 s (500 k-points, 3 steps) on 16 vCPUs (Intel Xeon).", "r²SCAN single point with band energies (12 atoms, 196 k-points, bands at 98 k-points): 10 s on 16 vCPUs (Intel Xeon).", "Together these used 19 vCPU-minutes."]}}